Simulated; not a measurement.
{"material": "amorphous ZrO₂", "defect": "interstitial Ru", "method": "These results are calculated by density functional theory, in the hybrid HSE06 unless a key names another functional. The film is modelled by 6 periodic cells, with no surface, which were chosen from 12 for a low energy and a wide gap. First the learned potential PET-MAD-S 1.6 quenched them from the melt at about 70 K/ps, with springs to keep hot anions from pairing. r²SCAN then aged each by keeping whichever of over 100 local disturbances lowered it, and r²SCAN+rVV10 relaxed it to zero stress. Plain r²SCAN then relaxed its atoms once more. Each site is a random hollow of a cell. The film only relaxes about the defect, and isn't melted or annealed with it, so an impurity that was there during growth may be bonded otherwise. The search can move the defect by a bond or more, and to another place at each charge. Our plane-wave PAW DFT code relaxed each charge at fixed volume and spin, first in r²SCAN (500 eV) from distorted starts and from the neighbouring charges' structures, and then in HSE06 (450 eV) from the best of those, at Γ. Spin–orbit coupling and zero-point motion are left out. Charged cells have Kumagai and Oba's correction, and vertical levels that of Gake et al., both in our own code, with the film's dielectric constants from perturbation theory in r²SCAN, at Γ in one to three of its cells.", "known_error": "In our tests, mostly on vacancies, H and main-group guests in oxides and nitrides, a site's thermodynamic level in HSE06 moved by 0.05 eV in VASP at the same structures (root mean square), by 0.2 in a cell four times as large, and by 0.2 with 60% more starts, which moved a mean of six sites by 0.1. Most hardly moved, and a few by 1 eV or more. Those starts moved HSE06's vertical levels by 0.4 eV, and formation energies in both HSE06 and r²SCAN by 0.2, apart from two sites in Si₃N₄. Where we compared them, HSE06's gaps of such cells lay from about 1.5 eV under measured ones (SiO₂ and AlN) to about 1 over (Nb₂O₅), so whether a level near an edge is in a real film's gap isn't settled.", "check_against_measurements": "In HSE06, eleven vertical levels in amorphous oxides were 0.9 eV from measured absorption, photoemission and detrapping energies (root mean square), which misses our bar of 0.6, though an absorption also has the attraction that these leave out. The error in a change was 1.2 eV, against 2.1 for predicting none. HSE06's thermodynamic levels in two silicate glasses failed against redox potentials in melts: under 80% of pairs were in order, and changes were worse than predicting none. A melt compensates each charge and these cells don't, and the errors follow the defect's charge, by about 1 eV for each unit.", "definitions": "A level is the Fermi level at which two relaxed charges are equal in energy, whatever barrier lies between them. A vertical level keeps the atoms of its first charge, and has no attraction between electron and hole. Each method's edges are its own highest filled and lowest empty levels of the same cell with nothing added. They can be tail states, and they and the film's own traps can lie on the miscoordinated atoms that a fast quench leaves. U is the level at which a charge gains an electron less that at which it loses one. It is given only at sites where every carrier is on or beside the defect, and the spin on the Ru changes in both steps with no bond between anions made or broken, so its mean needn't be the difference of the mean levels. A carrier counts as spread if under about half of it lies in a sphere of 15 atoms' volume. So small a cell can't hold a shallow, hydrogen-like state. A state with no unpaired electron is spin-restricted. Each method has its own state of each charge, which is the lowest that it found, except that one with a spread carrier has to be 0.7 eV lower to count, and one with a carrier trapped elsewhere 0.5 eV. Charges that weren't tried can be lower, as the film itself can trap further carriers. A bond is any contact within 0.45 Å of the covalent radii's sum that no third atom bridges at over 80°. Formation energies have the Fermi level at the method's own valence edge, and exchange atoms with hcp Ru. They leave out what the glass itself gained, where undoing the defect shows a gain. If the Ru held all the change, its formal valence would be the charge.", "charges_tried": ["+4", "+3", "+2", "+1", "0"], "charges_left_out_as_too_large_for_the_cell": ["+6", "+5"], "sites": 6, "levels": [{"charges": "+4/+3", "above_valence_edge_in_hse06_ev": {"mean": 1.62, "standard_deviation": 0.15, "sites": 6}, "below_conduction_edge_in_hse06_ev": {"mean": 3.59, "standard_deviation": 0.12, "sites": 6}, "above_valence_edge_by_site_in_hse06_ev": [1.68, 1.88, 1.58, 1.52, 1.6, 1.47], "above_valence_edge_in_r2scan_ev": {"mean": 0.99, "standard_deviation": 0.15, "sites": 6}}, {"charges": "+3/+2", "above_valence_edge_in_hse06_ev": {"mean": 2.29, "standard_deviation": 0.17, "sites": 6}, "below_conduction_edge_in_hse06_ev": {"mean": 2.92, "standard_deviation": 0.2, "sites": 6}, "above_valence_edge_by_site_in_hse06_ev": [2.16, 2.51, 2.07, 2.41, 2.38, 2.22], "above_valence_edge_in_r2scan_ev": {"mean": 1.55, "standard_deviation": 0.2, "sites": 6}}, {"charges": "+2/+1", "above_valence_edge_in_hse06_ev": {"mean": 3.38, "standard_deviation": 0.33, "sites": 6}, "below_conduction_edge_in_hse06_ev": {"mean": 1.83, "standard_deviation": 0.23, "sites": 6}, "above_valence_edge_by_site_in_hse06_ev": [3.58, 3.46, 3.2, 2.87, 3.81, 3.37], "above_valence_edge_in_r2scan_ev": {"mean": 2.6, "standard_deviation": 0.26, "sites": 6}}, {"charges": "+1/0", "above_valence_edge_in_hse06_ev": {"mean": 3.54, "standard_deviation": 0.34, "sites": 6}, "below_conduction_edge_in_hse06_ev": {"mean": 1.67, "standard_deviation": 0.33, "sites": 6}, "above_valence_edge_by_site_in_hse06_ev": [3.93, 3.9, 3.64, 3.43, 3.08, 3.27], "above_valence_edge_in_r2scan_ev": {"mean": 2.63, "standard_deviation": 0.32, "sites": 6}}, {"charges": "+2/0", "above_valence_edge_in_hse06_ev": {"mean": 3.46, "standard_deviation": 0.23, "sites": 6}, "below_conduction_edge_in_hse06_ev": {"mean": 1.75, "standard_deviation": 0.14, "sites": 6}, "above_valence_edge_by_site_in_hse06_ev": [3.75, 3.68, 3.42, 3.15, 3.45, 3.32], "above_valence_edge_in_r2scan_ev": {"mean": 2.61, "standard_deviation": 0.2, "sites": 6}}], "vertical_levels": [{"from_charge": "+4", "to_charge": "+3", "above_valence_edge_in_hse06_ev": {"mean": 2.7, "standard_deviation": 0.3, "sites": 6}, "below_conduction_edge_in_hse06_ev": {"mean": 2.51, "standard_deviation": 0.23, "sites": 6}, "above_valence_edge_by_site_in_hse06_ev": [2.89, 3.04, 2.48, 2.48, 2.96, 2.35]}, {"from_charge": "+3", "to_charge": "+4", "above_valence_edge_in_hse06_ev": {"mean": 0.51, "standard_deviation": 0.08, "sites": 6}, "below_conduction_edge_in_hse06_ev": {"mean": 4.7, "standard_deviation": 0.16, "sites": 6}, "above_valence_edge_by_site_in_hse06_ev": [0.43, 0.55, 0.6, 0.49, 0.39, 0.57]}, {"from_charge": "+3", "to_charge": "+2", "above_valence_edge_in_hse06_ev": {"mean": 3.27, "standard_deviation": 0.22, "sites": 6}, "below_conduction_edge_in_hse06_ev": {"mean": 1.94, "standard_deviation": 0.21, "sites": 6}, "above_valence_edge_by_site_in_hse06_ev": [3.12, 3.62, 3.08, 3.28, 3.1, 3.41]}, {"from_charge": "+2", "to_charge": "+3", "above_valence_edge_in_hse06_ev": {"mean": 1.11, "standard_deviation": 0.27, "sites": 6}, "below_conduction_edge_in_hse06_ev": {"mean": 4.1, "standard_deviation": 0.34, "sites": 6}, "above_valence_edge_by_site_in_hse06_ev": [1.17, 1.3, 1.05, 1.48, 0.91, 0.73]}, {"from_charge": "+2", "to_charge": "+1", "above_valence_edge_in_hse06_ev": {"mean": 4.76, "standard_deviation": 0.27, "sites": 4}, "below_conduction_edge_in_hse06_ev": {"mean": 0.49, "standard_deviation": 0.32, "sites": 4}, "above_valence_edge_by_site_in_hse06_ev": [5.01, 4.38, 4.83, null, null, 4.82], "notes_on_hse06": ["At 2 of the 6 sites there is no value, as a carrier lay away from the defect, the orbital nearest the gap wasn't the defect's, the changed state wasn't found on it, or a calculation failed. The mean leaves such sites out."]}, {"from_charge": "+1", "to_charge": "+2", "above_valence_edge_in_hse06_ev": {"mean": 1.95, "standard_deviation": 0.39, "sites": 6}, "below_conduction_edge_in_hse06_ev": {"mean": 3.26, "standard_deviation": 0.29, "sites": 6}, "above_valence_edge_by_site_in_hse06_ev": [2.03, 2.41, 1.52, 1.53, 2.36, 1.82]}, {"from_charge": "+1", "to_charge": "0", "above_valence_edge_in_hse06_ev": {"mean": 4.56, "standard_deviation": 0.42, "sites": 4}, "below_conduction_edge_in_hse06_ev": {"mean": 0.6, "standard_deviation": 0.49, "sites": 4}, "above_valence_edge_by_site_in_hse06_ev": [null, null, 4.74, 4.68, 3.93, 4.88], "notes_on_hse06": ["At 2 of the 6 sites there is no value, as a carrier lay away from the defect, the orbital nearest the gap wasn't the defect's, the changed state wasn't found on it, or a calculation failed. The mean leaves such sites out."]}, {"from_charge": "0", "to_charge": "+1", "above_valence_edge_in_hse06_ev": {"mean": 2.51, "standard_deviation": 0.18, "sites": 5}, "below_conduction_edge_in_hse06_ev": {"mean": 2.69, "standard_deviation": 0.23, "sites": 5}, "above_valence_edge_by_site_in_hse06_ev": [2.48, 2.71, 2.56, 2.57, null, 2.23], "notes_on_hse06": ["At 1 of the 6 sites there is no value, as a carrier lay away from the defect, the orbital nearest the gap wasn't the defect's, the changed state wasn't found on it, or a calculation failed. The mean leaves such sites out."]}], "u_by_charge_in_hse06_ev": {"+3": {"mean": 0.67, "standard_deviation": 0.17, "sites": 6}, "+2": {"mean": 1.09, "standard_deviation": 0.36, "sites": 6}, "+1": {"mean": 0.16, "standard_deviation": 0.49, "sites": 6}}, "states_in_hse06": [{"charge": "+4", "sites_by_where_its_carriers_lie": {"on or beside the defect": 6}, "sites_where_it_is_the_lowest_of_the_charges_tried_somewhere_in_the_gap": 6, "sites_by_unpaired_electrons": {"2": 6}, "sites_by_element_with_most_spin": {"Ru": 6}, "spin_on_the_added_Ru_where_the_state_has_unpaired_electrons": {"mean": 1.44, "standard_deviation": 0.07, "sites": 6}, "bonds_of_the_added_Ru": {"O": {"mean_number": 6.0, "mean_length_angstrom": 2.01}}, "formation_energy_in_r2scan_ev": {"mean": -4.03, "standard_deviation": 0.91, "sites": 6}}, {"charge": "+3", "sites_by_where_its_carriers_lie": {"on or beside the defect": 6}, "sites_where_it_is_the_lowest_of_the_charges_tried_somewhere_in_the_gap": 6, "sites_by_unpaired_electrons": {"1": 5, "3": 1}, "sites_by_element_with_most_spin": {"Ru": 6}, "spin_on_the_added_Ru_where_the_state_has_unpaired_electrons": {"mean": 1.06, "standard_deviation": 0.66, "sites": 6}, "bonds_of_the_added_Ru": {"O": {"mean_number": 5.7, "mean_length_angstrom": 2.05}}, "formation_energy_in_r2scan_ev": {"mean": -3.04, "standard_deviation": 0.78, "sites": 6}}, {"charge": "+2", "sites_by_where_its_carriers_lie": {"on or beside the defect": 6}, "sites_where_it_is_the_lowest_of_the_charges_tried_somewhere_in_the_gap": 6, "sites_by_unpaired_electrons": {"0": 4, "2": 2}, "sites_by_element_with_most_spin": {"Ru": 2}, "spin_on_the_added_Ru_where_the_state_has_unpaired_electrons": {"mean": 1.71, "standard_deviation": 0.07, "sites": 2}, "bonds_of_the_added_Ru": {"O": {"mean_number": 5.3, "mean_length_angstrom": 2.11}}, "formation_energy_in_r2scan_ev": {"mean": -1.49, "standard_deviation": 0.66, "sites": 6}}, {"charge": "+1", "sites_by_where_its_carriers_lie": {"on or beside the defect": 6}, "sites_where_it_is_the_lowest_of_the_charges_tried_somewhere_in_the_gap": 4, "sites_by_unpaired_electrons": {"1": 5, "3": 1}, "sites_by_element_with_most_spin": {"Ru": 6}, "spin_on_the_added_Ru_where_the_state_has_unpaired_electrons": {"mean": 1.11, "standard_deviation": 0.64, "sites": 6}, "bonds_of_the_added_Ru": {"O": {"mean_number": 4.8, "mean_length_angstrom": 2.19}}, "formation_energy_in_r2scan_ev": {"mean": 1.1, "standard_deviation": 0.58, "sites": 6}}, {"charge": "0", "sites_by_where_its_carriers_lie": {"on or beside the defect": 6}, "sites_where_it_is_the_lowest_of_the_charges_tried_somewhere_in_the_gap": 6, "sites_by_unpaired_electrons": {"0": 4, "2": 2}, "sites_by_element_with_most_spin": {"Ru": 2}, "spin_on_the_added_Ru_where_the_state_has_unpaired_electrons": {"mean": 1.73, "standard_deviation": 0.23, "sites": 2}, "bonds_of_the_added_Ru": {"O": {"mean_number": 4.0, "mean_length_angstrom": 2.15}, "Zr": {"mean_number": 0.2, "mean_length_angstrom": 2.63}}, "formation_energy_in_r2scan_ev": {"mean": 3.73, "standard_deviation": 0.4, "sites": 6}}], "film": {"cells": 6, "atoms_in_a_cell": {"O": 72, "Zr": 36}, "atoms_of_all_its_cells_by_number_of_bonds_in_r2scan": {"O": {"2": 12, "3": 262, "4": 156, "5": 2}, "Zr": {"5": 6, "6": 79, "7": 109, "8": 21, "9": 1}}, "density_in_r2scan_rvv10_g_per_cm3": 5.51, "static_dielectric_constant_in_r2scan": 21.55, "electronic_dielectric_constant_in_r2scan": 4.72, "gap_in_hse06_ev": 5.21, "gap_in_r2scan_ev": 4.05, "cells_found_to_trap_one_hole_stably_with_nothing_added_in_hse06": "6 of 6", "level_of_that_hole_above_valence_edge_in_hse06_ev": {"mean": 0.97, "standard_deviation": 0.06, "sites": 6}, "cells_found_to_trap_one_electron_stably_with_nothing_added_in_hse06": "6 of 6", "level_of_that_electron_above_valence_edge_in_hse06_ev": {"mean": 4.61, "standard_deviation": 0.12, "sites": 6}}, "run_times": ["a batch of r²SCAN relaxations in our DFT code, 166 runs (108 to 109 atoms): 10 to 800 s each on 16 vCPUs (AMD EPYC, Intel Xeon).", "a batch of HSE06 relaxations in our DFT code, 51 runs (108 to 109 atoms): 34 to 924 s each on 16 vCPUs (AMD EPYC).", "a batch of HSE06 single points in our DFT code, 6 runs (109 atoms): 525 to 755 s each on 16 vCPUs (AMD EPYC)."]}